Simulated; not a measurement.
{"material": "amorphous In₅₅Ga₁₇Zn₁₇Si₁₁ oxide", "nominal_atomic_percent": {"Ga": 6.88, "In": 22.27, "O": 59.51, "Si": 4.45, "Zn": 6.88}, "how_its_cells_were_made": "The learned potential PET-MAD-S 1.6 cooled 6 melts of about 102 atoms (starting temperature 3100 to 3400 K) at 68 to 76 K/ps, with its pressure corrected to DFT's, to 45% of their starting temperature, and then to 300 K in a few ps. VASP, in r²SCAN+rVV10 without spin, then relaxed each glass's atoms and volume at 0 K. Springs kept the hot anions from pairing. So fast a quench leaves more disorder than a real glass has, and the composition may really crystallise or unmix.", "cell": "Number 5 of 6. One cell's values scatter about the glass's.", "atoms_in_the_cell": {"Ga": 7, "In": 21, "O": 59, "Si": 5, "Zn": 7}, "structure": {"method": "A learned potential's quench, last relaxed in r²SCAN+rVV10 by our DFT code.", "cubic_cell_side_angstrom": 10.681, "positions_angstrom": {"Ga": [[7.94, 8.49, 5.88], [1.0, 6.24, 7.93], [6.56, 3.39, 0.66], [7.14, 0.76, 2.76], [4.84, 7.53, 5.52], [2.93, 2.47, 5.57], [3.57, 4.84, 7.03]], "In": [[9.17, 7.99, 8.54], [7.44, 1.24, 5.76], [3.04, 1.14, 8.32], [2.65, 7.94, 2.66], [10.11, 2.23, 4.23], [0.8, 5.31, 4.54], [9.33, 4.1, 9.59], [6.15, 6.62, 1.36], [10.11, 9.73, 3.23], [7.05, 4.12, 3.47], [10.25, 6.8, 0.82], [3.43, 6.35, 10.37], [8.3, 4.95, 6.41], [1.38, 9.06, 10.46], [5.94, 3.3, 8.07], [6.55, 10.4, 8.48], [8.07, 9.27, 0.54], [1.45, 3.96, 1.55], [4.56, 9.77, 0.54], [10.02, 0.3, 7.85], [0.34, 3.14, 7.05]], "O": [[10.2, 2.28, 8.78], [1.25, 8.86, 4.04], [6.44, 8.02, 4.83], [2.59, 9.85, 1.45], [0.82, 6.62, 6.14], [10.2, 8.98, 1.2], [5.3, 5.47, 3.13], [3.95, 8.66, 4.29], [1.69, 1.48, 6.71], [8.22, 2.73, 0.09], [7.85, 7.54, 2.26], [3.93, 5.94, 5.38], [7.23, 9.98, 6.58], [2.41, 2.66, 9.66], [9.14, 8.19, 4.45], [7.26, 4.86, 1.46], [8.69, 9.99, 9.2], [7.86, 7.03, 7.15], [2.57, 5.77, 3.23], [8.8, 2.84, 2.7], [0.99, 3.53, 3.47], [0.05, 2.18, 1.02], [8.53, 0.57, 1.38], [3.11, 1.05, 4.35], [2.44, 9.07, 6.81], [6.24, 9.23, 10.1], [2.04, 4.12, 6.1], [7.16, 3.36, 5.41], [7.68, 4.52, 8.4], [5.35, 5.1, 7.35], [10.35, 4.98, 7.98], [1.73, 7.18, 0.84], [5.49, 6.21, 10.1], [1.14, 10.67, 9.15], [9.84, 9.11, 6.83], [5.19, 3.21, 10.17], [9.96, 4.08, 5.43], [4.38, 7.74, 1.39], [0.5, 0.74, 3.34], [8.5, 7.26, 10.37], [3.2, 2.21, 1.65], [4.44, 10.35, 7.82], [6.97, 1.6, 7.84], [10.18, 6.35, 2.96], [3.23, 4.38, 0.57], [8.02, 5.78, 4.39], [6.22, 9.98, 1.99], [4.04, 2.76, 7.15], [4.79, 7.82, 7.34], [3.28, 8.55, 9.43], [3.95, 3.56, 4.27], [0.43, 7.55, 9.13], [10.62, 4.84, 0.35], [4.12, 0.98, 10.28], [5.91, 0.78, 4.26], [6.2, 2.4, 2.21], [2.69, 5.75, 8.41], [8.5, 0.34, 4.0], [9.59, 1.55, 6.21]], "Si": [[9.14, 2.08, 1.3], [3.68, 8.89, 7.86], [3.94, 5.15, 3.93], [3.67, 2.65, 0.09], [8.73, 6.92, 3.49]], "Zn": [[2.68, 10.01, 5.05], [2.13, 0.8, 2.47], [4.56, 1.96, 3.28], [5.67, 9.52, 3.84], [0.8, 1.64, 10.09], [6.27, 6.45, 8.4], [0.68, 8.47, 5.88]]}}, "density": {"method": "The volume that VASP's r²SCAN+rVV10 gave after the learned potential's quench.", "known_error": "It was 4% from the measured density (root mean square) in 45 oxide glasses and dense films.", "g_per_cm3": 6.05}, "thermal_conductivity": {"method": "Calculated by the harmonic theory of Allen and Feldman, in r²SCAN+rVV10 without spin, by our plane-wave PAW DFT code. That relaxed the cell's atoms again at its volume, to 0.003 eV/Å, and found its force constants by perturbation theory, at 500 eV and Γ. They were interpolated to 4×4×4 wavevectors, with the long-ranged forces of the Born charges. A mode's diffusivity sums its couplings to the others by the heat flux, and we gave that sum's delta function a Gaussian's standard deviation of 1.1 meV, which is four spacings of the lower half of the modes. The modes have Bose–Einstein statistics, and the structure is frozen at every temperature. Anharmonicity, the long free paths of sound waves, any electrons' heat and a film's interfaces are left out.", "known_error": "It usually reads low, and it failed its check on films. For about 55 bulk oxide glasses at room temperature, it gave a median 0.8 of the measured value, and 0.65 to 1.1 for eight in ten. About a quarter of those were measured as diffusivities, which we multiplied by our own heat capacities. For 19 oxide and nitride films the median was 0.8 too, but that range was 0.5 to 1.6, and it predicted the changes between one laboratory's films no better than assuming none. In–Zn and In–Ga–Zn oxides read 0.45 to 0.75, and no oxide of Hf or Zr could be checked. Other temperatures are nearly unchecked, and the cold values can be much lower still, as Si₃N₄'s was at 100 K.", "at_300_k_w_per_m_k": 0.727, "along_x_y_and_z_at_300_k_w_per_m_k": [0.69, 0.752, 0.74], "by_temperature_w_per_m_k": {"100 K": 0.416, "150 K": 0.542, "200 K": 0.627, "250 K": 0.686, "300 K": 0.727, "400 K": 0.777, "500 K": 0.805, "600 K": 0.821}}, "dielectric_response": {"method": "Perturbation theory in r²SCAN+rVV10 by our DFT code, on a shifted 2×2×2 mesh, with the ions' part from the harmonic modes at Γ. One soft mode can dominate that part in a cell.", "known_error": "These weren't themselves checked against measurements. In 356 oxide cells both constants were a median 2% above those of a method in VASP, whose static constant erred by about 25% against measured oxides. That one was 1.6 to 1.8 times too high for five of nine films with much La or Zr, and only 0.4 to 0.6 of the four highest measured constants, those of Nb₂O₅, SrTa₂O₆, LaLuO₃ and a bismuth borate.", "electronic_dielectric_constant": 4.02, "static_dielectric_constant": 13.3, "mean_born_charges_e": {"Ga": 2.95, "In": 3.27, "O": -2.05, "Si": 3.33, "Zn": 2.14}}, "run_times": ["r²SCAN+rVV10 relaxation, perturbation theory with a field and Allen–Feldman sums in our DFT code (99 atoms): 551 s on 16 vCPUs (AMD EPYC)."]}